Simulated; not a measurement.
{"formula": "Cs3La2AcS6", "space_group": "C2/m", "property": "Bader charges", "method": {"name": "r²SCAN+rVV10, with Bader's analysis of the density", "program": "our DFT code", "known_error": "In our tests on over 100 crystals, our DFT code's and VASP's mean charges of an element differed by 0.01 e in the median, and by about 0.3 e at most, in perchlorates, where our DFT code's match a calculation with all the electrons."}, "notes": ["A Bader charge is not an oxidation state: in a salt it's usually smaller, and in an alloy it also counts how the atoms share the space.", "Our own script averages the atoms' charges, and gives any maximum of the density on a bond between two like atoms of a non-metal or metalloid to those atoms.", "The values leave out spin–orbit coupling.", "The remaining notes are on the crystal's structure and ground state.", "The gap in r²SCAN+rVV10 is typically 20 to 30% too narrow, by our tests."], "structure": {"cell": {"a": 7.547, "b": 13.071, "c": 8.425, "beta": 107.39}, "sites": [["Cs", "2a", 0, 0, 0], ["Cs", "4g", 0, 0.3345, 0], ["La", "4h", 0, 0.1668, 0.5], ["Ac", "2d", 0, 0.5, 0.5], ["S", "4i", 0.2227, 0, 0.6907], ["S", "8j", 0.2343, 0.3296, 0.6914]], "relaxed_in": "r²SCAN+rVV10", "starting_structure": "a calculated one from the Alexandria database"}, "values": {"mean_charges_e": {"Cs": 0.79, "La": 1.93, "Ac": 2.06, "S": -1.38}, "mean_basin_volumes_Å3": {"Cs": 38.2, "La": 21.8, "Ac": 25.2, "S": 35.5}}, "ground_state": {"method": "r²SCAN+rVV10", "program": "our DFT code", "energy_above_hull_meV_per_atom": 4, "magnetic_order": "none"}, "run_times": {"this_property": ["Our DFT code, r²SCAN+rVV10 single point with Bader charges (12 atoms, 100 k-points): 26 s on 16 vCPUs (Intel Xeon)."]}}